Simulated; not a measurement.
{"formula": "Ba12MgAu5", "space_group": "Immm", "property": "relaxed structure and formation energy", "method": {"name": "r²SCAN", "program": "dft", "known_error": "On alloys and other crystals with few anions or none in our tests, it missed measured formation enthalpies by 0.05 eV per atom and volumes by 1.5% on average. Its competing phases and elements may have used any of our builds. Put on one zero, their energies agreed within 0.13 meV per atom in nine of ten, but about one magnetic run in fifty ended in another state."}, "notes": ["A learned potential took the relaxation's first steps, and DFT finished it. No distortion of lower symmetry was looked for, except any that an order of spins or orbitals brings, so the crystal may be unstable against one.", "The values with spin–orbit coupling rest on a further run, with no atom moved and the spins started along c. All the others leave it out.", "The hull is built from a list of measured and predicted phases of these elements, in the same method. Most of those were relaxed by a learned potential and then loosely by DFT, which in a few left the potential's cell as it was.", "In our tests the cohesive energies of 22 transition metals missed by 0.4 eV per atom on average, and a compound carries its elements' errors in proportion.", "The states at the Fermi level are averaged over about 0.1 eV.", "A label such as Ba1 counts that element's sites, in the structure's order.", "The formation energy is relative to bcc Ba, hcp Mg and fcc Au.", "Our list of phases has no other structure of this formula, so none was compared.", "r²SCAN can give a metal moments that are too large, or that the real one lacks, and can choose the wrong order."], "caution": "Some of these results are doubtful; see the notes after them.", "structure": {"cell": {"a": 10.943, "b": 11.735, "c": 12.192}, "sites": [["Ba", "8l", 0, 0.179, 0.283], ["Ba", "8m", 0.3162, 0, 0.1642], ["Ba", "8n", 0.2094, 0.3274, 0], ["Mg", "2a", 0, 0, 0], ["Au", "2c", 0.5, 0.5, 0], ["Au", "4h", 0, 0.3414, 0.5], ["Au", "4j", 0.5, 0, 0.376]], "relaxed_in": "r²SCAN", "before_relaxation": {"source": "a calculated one from the Alexandria database", "space_group": "Immm", "cell": {"a": 10.897, "b": 11.665, "c": 12.325}, "sites": [["Ba", "8l", 0, 0.1837, 0.2723], ["Ba", "8m", 0.3129, 0, 0.1659], ["Ba", "8n", 0.2177, 0.3265, 0], ["Mg", "2a", 0, 0, 0], ["Au", "2c", 0.5, 0.5, 0], ["Au", "4h", 0, 0.3385, 0.5], ["Au", "4j", 0.5, 0, 0.3773]]}}, "values": {"formation_energy_eV_per_atom": -0.455, "energy_above_hull_meV_per_atom": 28, "cohesive_energy_eV_per_atom": 2.86, "band_gap_eV": 0.0, "states_at_fermi_level_per_eV_per_atom": 0.82, "unenhanced_sommerfeld_coefficient_mJ_per_K2_per_mol_of_atoms": 1.94, "density_g_per_cm3": 5.64, "volume_Å3_per_atom": 43.49, "magnetic_order": "ferromagnetic", "kind_of_order_is_decided_in_this_method": false, "net_moment_μB_per_formula_unit": 1.08, "formation_energy_with_spin_orbit_eV_per_atom": -0.455, "band_gap_with_spin_orbit_eV": 0.0, "states_at_fermi_level_with_spin_orbit_per_eV_per_atom": 0.88, "dimensions_of_bonding": 3, "is_polar": false, "nearest_neighbours_Å": {"Au–Au": 3.02, "Ba–Au": 3.26, "Ba–Mg": 4.0}, "neighbours": {"Ba1": "3 Au (1 at 3.26, 1 at 3.38 and 1 at 4.24 Å, the nearest two 74° apart), 1 Mg at 4.04 Å and 7 Ba at 4.14 to 4.32 Å", "Ba2": "3 Au (1 at 3.27 and 2 at 3.39 Å), 1 Mg at 4.00 Å and 2 Ba at 4.00 and 4.02 Å", "Ba3": "4 Au (2 at 3.41, 1 at 3.75 and 1 at 3.77 Å) and 3 Ba (1 at 4.05 and 2 at 4.14 Å)", "Mg": "8 Ba (4 at 4.00 and 4 at 4.04 Å)", "Au1": "8 Ba (4 at 3.38 and 4 at 3.77 Å)", "Au2": "8 Ba (2 at 3.26, 4 at 3.39 and 2 at 3.75 Å) and 1 Au at 3.72 Å", "Au3": "1 Au at 3.02 Å and 8 Ba (2 at 3.27, 4 at 3.41 and 2 at 4.24 Å)"}, "lowest_mixture_of_other_formulas": [{"formula": "Ba3Au", "space_group": "P6_322", "share_of_atoms": 0.556, "formation_energy_eV_per_atom": -0.436, "structure_is_from": "our own calculations"}, {"formula": "Ba2Au", "space_group": "Fd-3m", "share_of_atoms": 0.333, "formation_energy_eV_per_atom": -0.562, "structure_is_from": "Alexandria"}, {"formula": "BaMg2Au", "space_group": "Cmcm", "share_of_atoms": 0.111, "formation_energy_eV_per_atom": -0.483, "structure_is_from": "OQMD"}], "energy_above_that_mixture_meV_per_atom": 28}, "notes_on_the_results": {"notes": ["A rougher run with slight opposed spins ended close enough in energy to parallel spins that those may not be the lowest, so the kind of order isn't decided."]}, "run_times": {"relaxation_and_ground_state": ["The learned potential PET-MAD, first guess at the structure, which DFT may not use (18 atoms): 11 s on 4 vCPUs (Intel Xeon).", "r²SCAN single point, 2 runs (18 atoms): 15 s (45 k-points, light settings) and 2.9 min (16 k-points, spin-polarised) on 4 vCPUs.", "r²SCAN single point, 5 runs (spin-polarised, light settings): from 25 s (18 atoms, 45 k-points) to 5.5 min (36 atoms, 32 k-points) on 16 vCPUs, summing to 11 min.", "r²SCAN relaxation, 4 runs (18 atoms): from 15 s (5×5×5 k-mesh, 2 steps) to 82 s (108 k-points, spin-polarised, 2 steps) on 16 vCPUs (AMD EPYC), summing to 3.2 min.", "r²SCAN single point with band energies (18 atoms, 108 k-points, bands at 51 k-points, spin-polarised): 87 s on 16 vCPUs (AMD EPYC).", "r²SCAN single point with density of states (18 atoms, 3×3×3 k-mesh, 6×6×6 k-mesh for the density of states, spin-polarised): 79 s on 16 vCPUs (Intel Xeon).", "r²SCAN+SOC single point with density of states (18 atoms, 3×3×3 k-mesh, 6×6×6 k-mesh for the density of states): 2.0 min on 16 vCPUs (AMD EPYC).", "Together these used 5.1 vCPU-hours."]}}